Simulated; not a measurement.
{"formula": "La6C3F2", "space_group": "C2/m", "property": "relaxed structure and formation energy", "method": {"name": "r²SCAN", "program": "dft", "known_error": "On alloys and other crystals with few anions or none in our tests, it missed measured formation enthalpies by 0.05 eV per atom and volumes by 1.5% on average. Its competing phases and elements may have used any of our builds. Put on one zero, their energies agreed within 0.13 meV per atom in nine of ten, but about one magnetic run in fifty ended in another state."}, "notes": ["A learned potential took the relaxation's first steps, and DFT finished it. No distortion of lower symmetry was looked for, except any that an order of spins or orbitals brings, so the crystal may be unstable against one.", "The hull is built from a list of measured and predicted phases of these elements, in the same method. Most of those were relaxed by a learned potential and then loosely by DFT, which in a few left the potential's cell as it was.", "The states at the Fermi level are averaged over about 0.1 eV.", "A label such as La1 counts that element's sites, in the structure's order.", "The formation energy is relative to double hcp La, graphite and F₂ molecules.", "Our list of phases has no other structure of this formula, so none was compared."], "caution": "Some of these results are doubtful; see the notes after them.", "structure": {"cell": {"a": 6.582, "b": 11.386, "c": 6.735, "beta": 109.07}, "sites": [["La", "4i", 0.2528, 0, 0.7759], ["La", "8j", 0.2401, 0.1693, 0.2276], ["C", "2a", 0, 0, 0], ["C", "4g", 0, 0.331, 0], ["F", "4h", 0, 0.166, 0.5]], "relaxed_in": "r²SCAN", "before_relaxation": {"source": "a calculated one from the Alexandria database", "space_group": "C2/m", "cell": {"a": 6.573, "b": 11.381, "c": 6.791, "beta": 108.85}, "sites": [["La", "4i", 0.2541, 0, 0.7779], ["La", "8j", 0.2395, 0.1691, 0.2251], ["C", "2a", 0, 0, 0], ["C", "4g", 0, 0.331, 0], ["F", "4h", 0, 0.1663, 0.5]]}}, "values": {"formation_energy_eV_per_atom": -1.269, "energy_above_hull_meV_per_atom": 11, "cohesive_energy_eV_per_atom": 5.65, "band_gap_eV": 0.0, "states_at_fermi_level_per_eV_per_atom": 0.44, "unenhanced_sommerfeld_coefficient_mJ_per_K2_per_mol_of_atoms": 1.04, "density_g_per_cm3": 6.32, "volume_Å3_per_atom": 21.69, "magnetic_order": "ferromagnetic", "kind_of_order_is_decided_in_this_method": false, "net_moment_μB_per_formula_unit": 1.25, "dimensions_of_bonding": 3, "is_polar": false, "nearest_neighbours_Å": {"La–C": 2.58, "La–F": 2.79}, "neighbours": {"La1": "3 C (1 at 2.59 and 2 at 2.65 Å), 2 F at 2.79 Å and 9 La at 3.63 to 3.86 Å", "La2": "3 C (1 at 2.58 and 2 at 2.64 Å), 2 F at 2.79 Å and 9 La at 3.61 to 3.86 Å", "C1": "6 La (2 at 2.59 and 4 at 2.64 Å)", "C2": "6 La (2 at 2.58, 2 at 2.64 and 2 at 2.65 Å)", "F": "6 La at 2.79 Å"}, "lowest_mixture_of_other_formulas": [{"formula": "La2C", "space_group": "R-3m", "share_of_atoms": 0.626, "formation_energy_eV_per_atom": -0.223, "structure_is_by_analogy": true}, {"formula": "La3CF5", "space_group": "C2/c", "share_of_atoms": 0.289, "formation_energy_eV_per_atom": -3.433, "structure_is_by_analogy": true}, {"formula": "La3C3F2", "space_group": "Cmcm", "share_of_atoms": 0.086, "formation_energy_eV_per_atom": -1.747, "structure_is_from": "our own calculations"}], "energy_above_that_mixture_meV_per_atom": 11}, "notes_on_the_results": {"notes": ["Through its 3 C and 2 F, each La shares edges with 8 La, and corners with 9 La (La–C/F–La 94 to 180°).", "The magnetic order is undecided, since a rougher run with opposed spins, which are slight within the atomic spheres, ended near or below parallel spins and wasn't followed up. DFT often gives a metal weak moments that the real one lacks, so this one's may not be real."]}, "run_times": {"relaxation_and_ground_state": ["The learned potential PET-MAD, first guess at the structure, which DFT may not use (11 atoms): 12 s on 4 vCPUs (AMD EPYC).", "r²SCAN single point, 2 runs (11 atoms): 13 s (135 k-points, light settings) and 16 s (36 k-points, spin-polarised) on 4 vCPUs (AMD EPYC).", "r²SCAN single point, 11 runs: from 7 s to 48 s (both of those: 11 atoms, 135 k-points, spin-polarised, light settings) on 16 vCPUs (AMD EPYC), summing to 3.6 min.", "r²SCAN relaxation, 3 runs (11 atoms): from 16 s (180 k-points, 4 steps) to 25 s (448 k-points, 4 steps) on 16 vCPUs (AMD EPYC), summing to 64 s.", "r²SCAN single point with band energies (11 atoms, 448 k-points, bands at 276 k-points, spin-polarised): 40 s on 16 vCPUs (AMD EPYC).", "Together these used 88 vCPU-minutes."]}}